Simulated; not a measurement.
{"formula": "BaMnO3", "space_group": "P-6m2", "property": "refractive index and optical absorption", "method": {"name": "r²SCAN+U by independent particles, moved to HSE06's gap, without excitons, local fields, phonons or spin–orbit coupling", "program": "dft", "known_error": "We have no test on magnets, and in our tests on 54 other crystals with direct gaps over 1.2 eV, it missed the refractive index measured below the gap by 3% on average."}, "notes": ["In a magnet one shift for all transitions is crude, and those within an ion's own shell, which colour many such crystals, are missing.", "The onsets share the error of HSE06's gap. In our tests on 44 magnetic insulators of 3d metals, HSE06 missed the measured gap, mostly an edge of absorption, by 0.7 eV on average, and was usually too wide.", "The remaining notes are on the crystal's structure and ground state.", "In our tests on oxides, the gap in r²SCAN with a U missed measured ones by 0.5 eV on average, and was about as often too wide as too narrow.", "r²SCAN+U can choose the wrong magnetic order, or give one to a crystal that really has none."], "values": {"refractive_index_at_long_wavelengths": 2.27, "electronic_permittivity": 5.16, "refractive_index_at_589_nm": 2.38, "refractive_index_at_589_nm_by_polarisation": {"across c": 2.32, "along c": 2.51}, "birefringence_at_long_wavelengths": 0.154, "birefringence_at_589_nm": 0.186, "abbe_number": 15, "onset_of_direct_absorption_at_1_per_μm_eV": 3.67, "onset_above_band_gap_eV": 0.17, "onset_of_direct_absorption_at_10_per_μm_eV": 3.75, "direct_absorption_at_589_nm_per_μm": 0, "efficiency_of_an_ideal_solar_cell_0.5_μm_thick_by_direct_absorption_percent": 0.7}, "structure": {"cell": {"a": 5.67, "c": 14.022}, "sites": [["Ba", "1a", 0, 0, 0], ["Ba", "1d", "1/3", "2/3", 0.5], ["Ba", "2g", 0, 0, 0.3341], ["Ba", "2i", "2/3", "1/3", 0.1648], ["Mn", "2h", "1/3", "2/3", 0.0873], ["Mn", "2h", "1/3", "2/3", 0.2642], ["Mn", "2i", "2/3", "1/3", 0.4095], ["O", "3j", 0.4823, 0.5177, 0], ["O", "3k", 0.8111, 0.1889, 0.5], ["O", "6n", 0.1862, 0.8138, 0.1738], ["O", "6n", 0.5004, 0.4996, 0.3355]], "relaxed_in": "r²SCAN+U (U = 1.7 eV on Mn)", "starting_structure": "a calculated one from the Materials Project"}, "ground_state": {"method": "r²SCAN+U", "program": "dft", "energy_above_hull_meV_per_atom": 0, "magnetic_order": "antiferromagnetic"}, "notes_on_the_results": {"notes": ["Every transition is moved up by 1.16 eV, which makes the least direct gap 3.50 eV, as in HSE06. That is also its band gap.", "The transition across r²SCAN+U's least direct gap, at Γ, is forbidden or nearly so: its Kane energy 2|p|²/m is under 0.01 eV. The first transition at that point whose mean Kane energy is 1 eV or more lies 0.28 eV higher.", "The polarisations' onsets lie close together: their spread, from where one reaches 1 per μm to where all do, is 0.03 eV.", "Up to 11 eV, the mean ε₂, smoothed by 0.1 eV, has peaks of 4.8 at 4.4 eV, 7.5 at 5.4 eV, 5.7 at 6.8 eV and 3.3 at 7.9 eV."]}, "run_times": {"this_property": ["HSE06 single point with band energies (30 atoms, 32 k-points, bands at 2 k-points, spin-polarised): 96 s on 16 vCPUs (AMD EPYC).", "r²SCAN+U single point with independent-particle optics (30 atoms, 147 k-points, 275 bands, k·p interpolation between the k-points, spin-polarised): 81 s on 16 vCPUs (AMD EPYC).", "r²SCAN+U single point with independent-particle optics (30 atoms, 147 k-points, 1 k-point for the optics, 102 empty bands, spin-polarised): 63 s on 16 vCPUs (AMD EPYC).", "Together these used 64 vCPU-minutes."]}}